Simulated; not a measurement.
{"formula": "NaNi2AtO6", "space_group": "R3", "property": "electric field gradients and quadrupole couplings", "method": {"name": "r²SCAN+U (U = 2.4 eV on Ni)", "program": "our DFT code", "known_error": "In our tests on 74 crystals, none a known magnet or with a U, 83 quadrupole couplings lay typically 10% from the measured ones, but small ones can be far off, and in four salts with nearly degenerate d orbitals Fe's Mössbauer splittings were mostly 1.6 to 3 times too large."}, "notes": ["The gradients are for atoms at rest. Vzz is the tensor's principal value of largest size. A coupling is the size of eQVzz/h, for the isotope's tabulated quadrupole moment Q (Stone, IAEA, INDC(NDS)-0833, 2021). A site's number counts its element's sites in the structure's order.", "Spin–orbit coupling is left out, which can move the gradients at and beside At. In our tests it moved some heavy elements' by next to nothing, and Bi's in Bi₂Se₃ by over half.", "We haven't compared a gradient at At with measurement, so the known error doesn't cover it.", "The gradients are those of the magnetic state, whose order, uneven filling of the orbitals or slight distortion can give a site a gradient or an asymmetry that the structure's symmetry forbids. Where it makes a site's atoms differ, the largest is given. An NQR line leaves out the hyperfine field of that order, which would split it.", "The remaining notes are on the crystal's structure and ground state.", "Nearly all the compounds of At from which the hull is built are copies of like elements' compounds, so a missing competing phase is likelier than usual.", "Spin–orbit coupling, left out unless a result names it, is strong in At. In our r²SCAN tests it raised four astatides' formation energies by 0.2 eV per At atom, lowered KAtF₄'s by as much, and narrowed the astatides' gaps by up to 0.9 eV.", "In our tests on oxides of divalent Mn or Ni, the gap in r²SCAN with a U was mostly too narrow, by up to 1.8 eV.", "r²SCAN+U can choose the wrong magnetic order, or give one to a crystal that really has none."], "caution": "Some of these results are doubtful; see the notes after them.", "structure": {"cell": {"a": 5.289, "c": 14.428}, "sites": [["Na", "3a", 0, 0, 0], ["Ni", "3a", 0, 0, 0.2061], ["Ni", "3a", 0, 0, 0.7151], ["At", "3a", 0, 0, 0.518], ["O", "9b", -0.0001, 0.3235, 0.1185], ["O", "9b", 0.0704, 0.7116, 0.2759]], "relaxed_in": "r²SCAN+U (U = 2.4 eV on Ni)", "starting_structure": "a guess, made by putting other elements into another crystal's structure, with its cell estimated from like compounds, by learned potentials and a fit to DFT's volumes"}, "values": {"sites": {"Na": {"Vzz_1e21_V_per_m2": 0.7, "asymmetry": 0.0, "Vzz_axis": "along c", "isotope": "23Na", "quadrupole_coupling_size_MHz": 1.76, "highest_NQR_line_MHz": 0.882}, "Ni1": {"Vzz_1e21_V_per_m2": 0.73, "asymmetry": 0.0, "isotope": "61Ni", "quadrupole_coupling_size_MHz": 2.86, "highest_NQR_line_MHz": 1.43}, "Ni2": {"Vzz_1e21_V_per_m2": 0.56, "asymmetry": 0.0, "isotope": "61Ni", "quadrupole_coupling_size_MHz": 2.19, "highest_NQR_line_MHz": 1.1}, "At": {"Vzz_1e21_V_per_m2": -0.68, "asymmetry": 0.0}, "O1": {"Vzz_1e21_V_per_m2": 14.6, "asymmetry": 0.59, "isotope": "17O", "quadrupole_coupling_size_MHz": 9.05, "highest_NQR_line_MHz": 2.56}, "O2": {"Vzz_1e21_V_per_m2": 11.8, "asymmetry": 0.89, "isotope": "17O", "quadrupole_coupling_size_MHz": 7.31, "highest_NQR_line_MHz": 1.97}}}, "ground_state": {"method": "r²SCAN+U", "program": "our DFT code", "energy_above_hull_meV_per_atom": 77, "magnetic_order": "ferrimagnetic"}, "notes_on_the_results": {"notes": ["The gradient at Ni1 and Ni2 is less sure than the known error says. In our repeats of gradients over 0.3 × 10²¹ V/m² that passed our other checks, our DFT code's and VASP's sizes differed by over a quarter at 17 of 48 sites of Ni and 12 of 44 of Ir, against 4% of all others.", "Where the asymmetry is near 1, Vzz's sign and axis say little.", "The remaining notes are on the crystal's structure and ground state.", "Its opposed Ni moments are equal, as in an antiferromagnet, and it counts as ferrimagnetic only because no symmetry relates their sites."]}, "run_times": {"this_property": ["Our DFT code, r²SCAN+U single point with electric field gradients (10 atoms, 7×7×7 k-mesh, spin-polarised): 68 s on 4 vCPUs (Intel Xeon)."]}}